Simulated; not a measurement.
{"material": "amorphous SiO₂/largely crystalline HfO₂ with an oxide layer of 50% Al and 50% Y", "family": "dipole layers between amorphous silica and largely crystalline hafnia", "design": {"dopant": "Y", "codopant": "Al", "share": 50}, "added_cations_1e14_per_cm2": {"Al": 3.63, "Y": 3.63}, "method": "Learned potentials made this structure. NEP89 quenched the two films, and PET-MAD relaxed them, and then, with every mass set to 25 u, melted the middle of the stack at 5000 K, held it at 3200 K for 4.5 ps, cooled it to 1400 K in 9 ps and then to 100 K, and relaxed it. r²SCAN at 500 eV (PAW, Γ point, dipole correction) then relaxed it for up to 12 steps, towards 0.12 eV/Å. Atoms tagged 0 stayed where the potentials put them, and those tagged 2 moved as one body. The undoped stacks' and crystalline oxides' values were calculated beforehand in the DFT code, with the same PAW files. A threshold shift is the vacuum step of a blank, which is the same stack with a layer of HfO₂, less this stack's.", "check_against_measurements": "This method missed its check: for six elements, differences between mean shifts were 0.32 V off, where 0.25 was allowed and predicting no change gives 0.44. That supports a large change's direction, and not its size. The other quantities are unchecked. Measured with Al alone, in other stacks: +40 mV for each 10¹⁴/cm² (Suarez-Segovia et al., IEEE Electron Device Letters), and +0.12 V for 0.56 nm of its oxide (Zheng et al., IEEE Transactions on Electron Devices, 2022). Measured with Y alone, in other stacks: −0.14 V for 0.1 nm of its oxide, and −0.22 V for 0.7 nm (Zheng et al., IEEE Transactions on Electron Devices, 2022).", "limits": "There is no silicon channel, gate metal or fixed charge, and the layer was put at the interface by hand. The potentials have no explicit long-range electrostatics. PET-MAD's energies favour large dipoles more than r²SCAN's do, so it probably exaggerates differences between layers. The slab's free faces can set its gap. The melt's height is fixed by an assumed volume for each oxide, which the added thickness mostly repeats.", "note": "This is one small glass. Its step scatters from glass to glass by 0.6 to 1.2 V, depending on the layer, so only the mean of many is a prediction. A state's shares are as the DFT code divides it among the atoms, and another division would give other shares.", "zero_of_the_shifts": "The blank only adds HfO₂ to HfO₂, which should shift nothing, yet its vacuum step lies 0.26 ± 0.05 V from that of the stack with no layer, for an unknown cause. So the zero of these shifts is unsure by about that much, and those from the blank were mostly more negative than the measured ones. This layer's mean shift is negative from the blank and positive from the stack with no layer, so the calculation doesn't show which way it moves a threshold.", "threshold_shift_of_all_cells_V": {"mean": -0.181, "standard_error": 0.07, "cells": 128, "mean_from_the_stack_with_no_layer": 0.084}, "r2SCAN": {"vacuum_step_hafnia_less_silica_eV": -1.879, "slab_gap_eV": 4.022, "highest_filled_state_shares": {"Si": 0.01, "O": 0.94, "Hf": 0.04, "Al": 0.01, "Y": 0.01}, "lowest_empty_state_shares": {"Si": 0.0, "O": 0.41, "Hf": 0.58, "Al": 0.0, "Y": 0.01}, "threshold_shift_V": 0.406, "largest_force_left_eV_per_angstrom": 0.081, "dopants": {"Al": {"effective_coordination_number": 3.94, "oxygen_bond_angstrom": 1.763, "share_of_its_oxygens_on_Si": 0.31, "share_of_its_oxygens_on_Hf": 0.54}, "Y": {"effective_coordination_number": 4.25, "oxygen_bond_angstrom": 2.215, "share_of_its_oxygens_on_Si": 0.47, "share_of_its_oxygens_on_Hf": 0.47}}, "Si_O_Si_bridges": 44, "oxygens_on_one_Si": 8, "O_O_bonds": 0}, "structure_from_the_learned_potentials": {"cell_angstrom": [10.5, 10.5, 29.0], "elements": "Si Si O O O O O Si O O Si O O O Si O O O Si O O Si Si O O O O Si O O O O Si O Si O Si O Si O O O O O Si O Si Si Si O O Si Si O O O O O O Si O O O O O Si O Si Si O Si O O O O Hf O Hf Hf Hf O O O O O O Hf Hf Hf O O O Hf Hf Hf O O O O O Hf O O O O Hf Hf O O Hf O Hf O O O Hf Hf O O O Hf Hf O O Hf O Hf Hf O Hf O Hf O O O O O O O O O O O O O Al O O Al O O Y Al Y O O Y O Y O O O Al O", "tags": "00011101010000001100100100011011000111101101111110000000010110110001011022212212211211211212211211212222111122221212121212111122212211111111222211111111111111111111", "positions_angstrom": [[7.484, 8.54, 6.4], [7.099, 0.85, 6.388], [1.597, 6.34, 6.058], [5.412, 0.404, 12.14], [5.496, 4.886, 12.432], [9.285, 7.731, 13.81], [4.735, 9.194, 9.066], [0.543, 9.662, 10.436], [6.748, 2.186, 5.522], [8.013, 0.761, 12.092], [2.865, 2.581, 6.525], [6.34, 3.605, 7.632], [8.898, 7.745, 6.446], [1.711, 3.65, 6.088], [1.023, 4.974, 6.699], [5.766, 0.5, 7.288], [3.151, 5.811, 12.596], [9.992, 2.455, 14.95], [5.43, 6.338, 6.163], [4.28, 2.982, 5.885], [6.456, 2.635, 11.328], [6.027, 9.98, 8.538], [9.657, 0.68, 8.218], [10.027, 2.842, 11.617], [5.428, 6.012, 7.778], [2.886, 7.628, 8.014], [1.308, 4.886, 8.301], [4.409, 5.408, 13.559], [1.552, 6.344, 10.579], [9.919, 5.189, 6.507], [6.651, 0.333, 9.778], [0.579, 5.073, 12.67], [6.574, 5.019, 8.415], [10.076, 2.051, 9.013], [5.82, 3.424, 6.092], [1.705, 3.05, 10.276], [6.65, 0.971, 11.289], [3.388, 1.94, 13.146], [1.671, 6.184, 12.192], [6.456, 7.503, 5.734], [3.562, 1.226, 10.546], [9.871, 5.08, 10.287], [7.07, 8.876, 7.948], [1.353, 7.517, 13.105], [5.641, 4.026, 11.068], [6.517, 4.888, 10.003], [9.807, 4.495, 11.804], [3.81, 0.75, 12.147], [10.493, 8.548, 13.167], [3.097, 2.569, 8.124], [2.08, 8.963, 5.928], [1.762, 10.338, 6.759], [2.645, 7.499, 6.41], [8.332, 1.097, 7.408], [2.472, 10.2, 8.202], [7.482, 9.965, 5.588], [10.321, 6.966, 8.458], [2.007, 8.921, 10.148], [4.007, 6.961, 5.72], [0.55, 5.829, 9.415], [3.169, 9.869, 12.647], [2.395, 1.121, 6.004], [9.875, 9.945, 9.294], [4.239, 3.734, 10.287], [0.201, 0.15, 7.088], [9.241, 6.435, 7.337], [7.943, 5.784, 8.028], [0.402, 2.12, 10.431], [3.154, 8.936, 8.936], [10.279, 8.818, 11.581], [3.19, 2.612, 9.767], [5.884, 4.93, 5.436], [5.595, 4.148, 21.548], [5.598, 7.648, 21.541], [8.123, 0.654, 21.742], [0.35, 7.593, 19.486], [8.12, 7.652, 21.739], [4.339, 0.648, 23.125], [5.344, 0.582, 19.438], [9.588, 4.15, 23.137], [2.869, 7.645, 21.732], [1.784, 7.669, 18.084], [9.515, 6.099, 19.112], [0.348, 0.661, 21.544], [2.079, 5.826, 15.974], [9.431, 2.461, 19.778], [4.34, 4.146, 23.131], [8.035, 2.442, 18.298], [2.658, 9.526, 18.044], [5.629, 2.4, 23.505], [5.222, 9.194, 15.75], [0.344, 4.148, 21.554], [9.589, 7.651, 23.126], [7.986, 5.77, 17.709], [0.104, 4.206, 19.418], [3.189, 2.394, 23.56], [1.52, 9.522, 19.879], [9.467, 6.09, 16.267], [0.38, 9.402, 23.488], [0.529, 9.786, 14.032], [1.757, 9.398, 22.021], [0.347, 7.647, 21.543], [2.873, 0.651, 21.735], [3.19, 9.396, 23.546], [8.797, 8.92, 16.36], [0.082, 0.703, 19.454], [5.321, 4.188, 19.397], [6.598, 0.598, 17.675], [8.439, 5.906, 23.559], [9.592, 0.652, 23.128], [5.6, 0.658, 21.546], [1.753, 2.398, 22.034], [1.445, 5.82, 19.906], [5.628, 9.399, 23.493], [6.748, 2.306, 19.85], [7.005, 5.9, 22.03], [2.79, 2.461, 18.068], [8.12, 4.151, 21.751], [3.972, 4.092, 17.797], [3.19, 5.901, 23.556], [5.491, 7.487, 19.377], [7.007, 9.402, 22.029], [1.394, 4.104, 17.864], [1.388, 0.708, 17.897], [8.047, 9.516, 18.047], [9.288, 3.946, 17.727], [4.338, 7.645, 23.12], [1.752, 5.895, 22.033], [8.442, 9.401, 23.557], [2.872, 5.86, 17.735], [0.379, 5.903, 23.505], [7.005, 2.402, 22.036], [4.298, 9.225, 19.277], [4.567, 7.047, 17.351], [6.783, 9.568, 19.886], [2.368, 9.59, 16.072], [6.761, 5.781, 19.856], [5.229, 1.67, 15.308], [7.162, 7.655, 18.197], [4.23, 2.342, 19.592], [8.441, 2.4, 23.564], [5.628, 5.899, 23.497], [0.381, 2.398, 23.508], [2.869, 4.147, 21.748], [4.134, 4.249, 14.593], [3.826, 2.544, 14.742], [8.536, 4.466, 12.745], [4.033, 0.669, 17.691], [5.503, 7.44, 15.869], [4.679, 6.844, 14.365], [1.482, 2.418, 19.819], [0.405, 4.464, 15.852], [8.681, 7.444, 15.401], [8.5, 2.399, 13.343], [4.221, 5.918, 19.593], [0.837, 0.673, 10.974], [0.779, 0.731, 15.631], [2.422, 2.322, 15.928], [3.052, 8.618, 14.277], [6.761, 4.1, 17.866], [9.588, 9.25, 19.317], [7.097, 6.705, 15.851], [5.276, 0.346, 16.358], [9.203, 0.828, 17.844]]}, "structure_after_r2SCAN": {"cell_angstrom": [10.5, 10.5, 29.0], "elements": "Si Si O O O O O Si O O Si O O O Si O O O Si O O Si Si O O O O Si O O O O Si O Si O Si O Si O O O O O Si O Si Si Si O O Si Si O O O O O O Si O O O O O Si O Si Si O Si O O O O Hf O Hf Hf Hf O O O O O O Hf Hf Hf O O O Hf Hf Hf O O O O O Hf O O O O Hf Hf O O Hf O Hf O O O Hf Hf O O O Hf Hf O O Hf O Hf Hf O Hf O Hf O O O O O O O O O O O O O Al O O Al O O Y Al Y O O Y O Y O O O Al O", "tags": "00011101010000001100100100011011000111101101111110000000010110110001011022212212211211211212211211212222111122221212121212111122212211111111222211111111111111111111", "positions_angstrom": [[7.484, 8.54, 6.4], [7.099, 0.85, 6.388], [1.597, 6.34, 6.058], [5.394, 0.22, 11.992], [5.555, 4.803, 12.31], [9.253, 7.394, 13.407], [4.735, 9.194, 9.066], [0.534, 9.614, 10.356], [6.748, 2.186, 5.522], [8.006, 0.628, 12.105], [2.865, 2.581, 6.525], [6.34, 3.605, 7.632], [8.898, 7.745, 6.446], [1.711, 3.65, 6.088], [1.023, 4.974, 6.699], [5.766, 0.5, 7.288], [3.159, 5.69, 12.556], [10.029, 2.323, 14.7], [5.43, 6.338, 6.163], [4.28, 2.982, 5.885], [6.494, 2.518, 11.337], [6.027, 9.98, 8.538], [9.657, 0.68, 8.218], [9.986, 2.787, 11.58], [5.428, 6.012, 7.778], [2.886, 7.628, 8.014], [1.308, 4.886, 8.301], [4.488, 5.289, 13.424], [1.579, 6.261, 10.553], [9.919, 5.189, 6.507], [6.72, 0.313, 9.735], [0.601, 4.943, 12.672], [6.574, 5.019, 8.415], [10.076, 2.051, 9.013], [5.82, 3.424, 6.092], [1.726, 2.982, 10.308], [6.678, 0.848, 11.263], [3.55, 2.018, 12.84], [1.678, 6.063, 12.15], [6.456, 7.503, 5.734], [3.573, 1.111, 10.389], [9.864, 5.072, 10.309], [7.07, 8.876, 7.948], [1.35, 7.446, 12.97], [5.691, 3.899, 10.995], [6.58, 4.796, 9.986], [9.781, 4.425, 11.798], [3.83, 0.693, 11.98], [10.412, 8.379, 12.938], [3.097, 2.569, 8.124], [2.08, 8.963, 5.928], [1.762, 10.338, 6.759], [2.645, 7.499, 6.41], [8.332, 1.097, 7.408], [2.472, 10.2, 8.202], [7.482, 9.965, 5.588], [10.321, 6.966, 8.458], [2.018, 8.888, 10.136], [4.007, 6.961, 5.72], [0.531, 5.809, 9.406], [3.066, 9.929, 12.59], [2.395, 1.121, 6.004], [9.851, 9.929, 9.252], [4.288, 3.631, 10.237], [0.201, 0.15, 7.088], [9.241, 6.435, 7.337], [7.943, 5.784, 8.028], [0.401, 2.072, 10.429], [3.154, 8.936, 8.936], [10.248, 8.645, 11.361], [3.192, 2.552, 9.737], [5.884, 4.93, 5.436], [5.696, 3.906, 21.043], [5.698, 7.406, 21.036], [8.223, 0.412, 21.237], [0.417, 7.356, 18.991], [8.22, 7.41, 21.234], [4.439, 0.406, 22.62], [5.443, 0.361, 18.961], [9.689, 3.908, 22.632], [2.969, 7.403, 21.227], [1.846, 7.459, 17.605], [9.596, 5.863, 18.692], [0.448, 0.419, 21.039], [2.165, 5.655, 15.546], [9.527, 2.201, 19.297], [4.44, 3.904, 22.626], [8.139, 2.195, 17.823], [2.757, 9.288, 17.58], [5.729, 2.158, 23.0], [5.368, 9.02, 15.396], [0.445, 3.906, 21.049], [9.689, 7.409, 22.621], [8.022, 5.51, 17.32], [0.182, 3.963, 18.924], [3.29, 2.152, 23.055], [1.606, 9.288, 19.39], [9.546, 5.898, 15.906], [0.481, 9.16, 22.983], [0.214, 9.677, 13.789], [1.857, 9.156, 21.516], [0.447, 7.405, 21.038], [2.973, 0.409, 21.23], [3.29, 9.154, 23.041], [8.72, 8.642, 15.879], [0.171, 0.451, 18.954], [5.407, 3.935, 18.908], [6.712, 0.407, 17.214], [8.539, 5.664, 23.054], [9.692, 0.41, 22.624], [5.7, 0.416, 21.041], [1.853, 2.156, 21.529], [1.561, 5.577, 19.375], [5.728, 9.157, 22.988], [6.844, 2.072, 19.371], [7.105, 5.658, 21.525], [2.872, 2.235, 17.619], [8.22, 3.909, 21.246], [4.032, 3.876, 17.364], [3.29, 5.659, 23.052], [5.527, 7.269, 18.91], [7.108, 9.16, 21.524], [1.453, 3.863, 17.363], [1.499, 0.478, 17.431], [8.108, 9.289, 17.566], [9.334, 3.742, 17.302], [4.438, 7.403, 22.615], [1.853, 5.653, 21.528], [8.542, 9.159, 23.052], [2.897, 5.621, 17.328], [0.479, 5.661, 23.0], [7.105, 2.16, 21.531], [4.376, 9.023, 18.85], [4.567, 6.908, 16.962], [6.881, 9.35, 19.398], [2.429, 9.369, 15.625], [6.867, 5.532, 19.332], [5.465, 1.54, 14.889], [7.162, 7.44, 17.722], [4.319, 2.1, 19.131], [8.541, 2.158, 23.059], [5.729, 5.657, 22.992], [0.481, 2.156, 23.003], [2.969, 3.905, 21.243], [4.334, 4.152, 14.502], [4.02, 2.45, 14.46], [8.537, 4.404, 12.771], [4.145, 0.447, 17.212], [5.64, 7.278, 15.585], [4.824, 6.745, 14.092], [1.569, 2.187, 19.334], [0.452, 4.336, 15.345], [8.672, 7.135, 14.994], [8.362, 2.314, 13.313], [4.319, 5.671, 19.157], [0.807, 0.609, 10.955], [0.875, 0.596, 15.186], [2.599, 2.098, 15.524], [3.22, 8.386, 13.956], [6.816, 3.823, 17.373], [9.68, 8.996, 18.788], [7.132, 6.353, 15.483], [5.417, 0.184, 15.916], [9.307, 0.582, 17.348]]}, "run_times": ["melt and quench of 2 cells with the learned potential PET-MAD, 64 runs (164 atoms): 1,967 to 5,320 s each on 4 vCPUs (AMD EPYC, Intel Xeon).", "r²SCAN relaxation, 128 runs (164 atoms): 101 to 835 s each on 16 vCPUs (AMD EPYC, Intel Xeon).", "HSE06 single point, 4 runs (164 atoms): 487 to 615 s each on 16 vCPUs (AMD EPYC)."]}